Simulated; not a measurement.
{"formula": "Gd2OsIrP2O2", "space_group": "P-4m2", "property": "magnetic ground state among collinear orders", "method": {"name": "r²SCAN", "program": "dft", "known_error": "On compounds whose moments are Gd's in our tests, it told rightly whether a magnet has a net moment or is an antiferromagnet in 74 of 88, and gave a net moment to 14 of the 68 antiferromagnets. Its competing phases and elements may have used any of our builds. Put on one zero, their energies agreed within 0.13 meV per atom in nine of ten, but about one magnetic run in fifty ended in another state."}, "notes": ["The moments are spins alone, and a site's is that within a sphere whose radius is about 0.4 of its atom's shortest bond.", "The values with spin–orbit coupling rest on a further run, with no atom moved and the spins started along c. All the others leave it out.", "r²SCAN can choose the wrong magnetic order in a metal."], "caution": "Some of these results are doubtful; see the notes after them.", "values": {"magnetic_order": "antiferromagnetic", "kind_of_order_is_decided_in_this_method": true, "net_moment_μB_per_formula_unit": 0.0, "site_moments_μB": {"Gd": [6.85, -6.85]}, "with_spin_orbit": {"sizes_of_spin_moments_μB": {"Gd": 6.82}}, "without_it_on_the_same_k_points": {"sizes_of_spin_moments_μB": {"Gd": 6.85}}, "list_of_orders": [{"order": "the ground state's order (spins opposed in all of the Gd–Gd pairs at 3.59 Å, none at 3.98 Å and all at 6.49 Å)", "energy_meV_per_magnetic_atom": -6.0}, {"order": "spins opposed in half of the Gd–Gd pairs at 3.59 Å, all at 3.98 Å and half at 6.49 Å", "energy_meV_per_magnetic_atom": -5.6}, {"order": "spins opposed in all of the Gd–Gd pairs at 3.59 Å, none at 3.98 Å and none at 6.49 Å", "energy_meV_per_magnetic_atom": -5.2}, {"order": "spins opposed in half of the Gd–Gd pairs at 3.59 Å, half at 3.98 Å and half at 6.49 Å", "energy_meV_per_magnetic_atom": -4.5}, {"order": "parallel spins", "energy_meV_per_magnetic_atom": 0}]}, "structure": {"cell": {"a": 3.98, "c": 8.079}, "sites": [["Gd", "2g", 0, 0.5, 0.3622], ["Os", "1a", 0, 0, 0], ["Ir", "1b", 0.5, 0.5, 0], ["P", "2g", 0, 0.5, 0.8481], ["O", "1c", 0.5, 0.5, 0.5], ["O", "1d", 0, 0, 0.5]], "relaxed_in": "r²SCAN", "starting_structure": "a calculated one from the Open Quantum Materials Database"}, "ground_state": {"method": "r²SCAN", "program": "dft", "energy_above_hull_meV_per_atom": 0}, "notes_on_the_results": {"notes": ["By their coarse meshes of k-points, the list's energies can be several meV off.", "Spins are opposed in all of the Gd–Gd pairs at 3.59 Å and in none at 3.98 Å. The spins form alternating (001) layers, 2.2 to 5.9 Å apart.", "This is the lowest state found from seven collinear starts. The list's distances and energies, per Gd, are from rougher runs with fewer k-points, on the structure relaxed from parallel spins. With the full k-points, and relaxed only where that promised a gain, this state lies 5.8 meV per Gd below parallel spins. Relaxing this order promised next to no gain, so its structure is the one to which the parallel start relaxed. The list leaves out further states, from −0.8 up."]}}